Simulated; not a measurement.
{"subject": "A step of wet etching: the Si–Si bond of SiH(OSiH₃)(SiH₃)–SiH₃, attacked in water by H₂O₂, as an oxidant, with 3 further water molecules", "context": "The cluster is a free molecule that stands for one site of silicon's native oxide, with no lattice to hold it. The etchant is met in peroxide baths. Clusters and etchants are crossed systematically, so this needn't be a workable etch, and one step's rate isn't a film's etch rate.", "cluster_smiles": "[SiH3]O[SiH:1]([SiH3])[SiH3:2]", "etchant_smiles": "[OH:3][OH:4]", "numbered_atoms": "1 is the centre, 2 leaves it, and 3 or an atom like it attacks, and parts from 4. Protons on N, O, S and halogens are free to move, so the names are of the starting forms.", "total_charge": 0, "method": {"search": "A learned potential (OrbMol-v2), with a correction for the solvent that we fitted to DFT, searched at random for the complexes, intermediates and saddles, with protons passing directly or by way of the other molecules. It kept only paths on which the named etchant breaks the named bond, though a water may bind the centre too, and which leave the cluster's other bonds whole. So an attack by another of the molecules, on another bond or on a capping group may be faster. Most of that search ran on a quicker network that we taught to copy the potential, which then refined the lowest. All structures are closed shells, so no path by way of radicals, or of the solid's own electrons and holes, was searched.", "structures_and_vibrations": "B3LYP-D4 in PySCF, in a C-PCM continuum of water with SMD's radii (but at least 2 Å for metals), then converged the lowest candidates, followed each saddle downhill to both its ends by relaxations in short steps, and gave the vibrations, by differences of its forces. Its basis is def2-SVP on H to F, and def2-TZVP on heavier atoms without the main groups' f functions, with diffuse functions on N, chalcogens and halogens. Every structure, vibration and energy here is from DFT or beyond. ", "energies": "Final energies are single points by PySCF, in the def2-TZVPD basis with density fitting, in SMD's continuum of water at 25 °C, with SMD18's radii for Br and I and at least 2 Å for each metal. Elements past Kr have def2's scalar-relativistic core potentials, and there is no other relativity, no spin–orbit coupling and no counterpoise correction. The second continuum is C-PCM, with 1.2 times the van der Waals radii (1.32 Å for H, and at least 2.4 Å for metals) and no surface tensions. The values in a vacuum are on the same structures. There most ions with two or more negative charges don't bind their last electrons, which only the basis holds in. CCSD(T) is a composite estimate of its basis limit in a vacuum, with ωB97M-V's solvation energy added: Hartree–Fock in quadruple zeta, MP2's correlation extrapolated from triple and quadruple zeta (both by PySCF), and Psi4's DLPNO-CCSD(T) less its local MP2 in triple zeta, with its normal cut-offs, but for a tight one on pairs and looser ones on triples. The bases are jun-cc-pV(n+d)Z for H, B to F and Al to Cl, cc-pwCVnZ for the d block, and aug-cc-pwCVnZ less its highest diffuse shell for the heavier p block, with core potentials from Cu on. The d block's outer cores and the heavier p block's d shells are correlated, and other cores are frozen. On 14 small reactions of ours, the local approximation was 0.014 eV (0.6% of their mean size) from canonical CCSD(T) on average, and at most 0.04 eV (3%), and bound every complex a little too weakly.", "charges_and_bond_orders": "Charges, Wiberg's bond orders (both in intrinsic atomic orbitals) and frontier levels are ωB97M-V's in SMD. Atoms are numbered by their lines in that point's own structure, and angles are in degrees.", "free_energies": "A free energy adds to each method's energy the zero-point and thermal terms of a rigid rotor and harmonic oscillator, with Grimme's free-rotor entropy for soft modes, at 1 mol/L. Each state is the lowest arrangement that was found for it, with no symmetry number or entropy of conformers, so values are for one bond. Changes of conformer and of hydrogen bonds, the moves of protons away from an intermediate's centre or within the reactants' and products' complexes, and a metal's uptake of water are all taken to be fast.", "barriers_and_rates": "The barrier is the largest rise in free energy along the path, from the separate reactants, their complex, or any intermediate that is reached before that rise's top. B3LYP-D4, with estimated thermal terms, judges which minima off the path are so reached. But where such a minimum seemed deep enough to raise the barrier, and its way in lay within about 30 kJ/mol of that top, ωB97M-V at 25 °C settles it for all methods. Every method's barrier is along the path that is lowest by ωB97M-V, which needn't be its own lowest. Rates are Eyring's, with no tunnelling or recrossing. The continuum is that of pure water at 25 °C at every temperature, which is a rough stand-in for a hot or concentrated bath, and its own entropy is counted in the energy. Bringing molecules together costs a gas's entropy here, so a barrier from the separate reactants probably grows too fast with temperature, by roughly 15 kJ/mol in 100 K, and these rates give no reliable activation energy."}, "known_errors": "These calculations missed their check against measurements, in every method. On 31 measured rates of molecules in water, ωB97M-V's barriers are 13 kJ/mol (17%) off on average, which is over a hundredfold in rate. It orders 49 of 53 clearly different pairs of molecules' rates rightly, but its differences are about as far off as the measured ones are large. Against 19 etch rates of Si, Ge and their compounds, each taken as one site's barrier, it's 27 kJ/mol (30%) off, and orders only 16 of 21 clear pairs rightly, so it doesn't predict selectivities. Its 22 activation energies are 30 kJ/mol (51%) too low on average. No molecule tested an oxidation, fluoride's attack on Si, or any bond of Si or Ge but Si–O, and nothing tested HfO₂, ZrO₂, a low-k film or any III–V compound but AlN. For Si–Si and Si–H bonds, ωB97M-V's barriers are 4 kJ/mol (5%) off on average against five etch rates of silicon, in baths with no oxidant. In our oxidations by peroxides, ωB97M-V is on average 14 kJ/mol (about 12% of the barrier) above CCSD(T) at 100 highest saddles whose O–O is over 1.7 Å, by up to 49, but on average level with it at 292 shorter ones. So a barrier with a long O–O is probably too high, and its choice between two mechanisms with unlike O–O lengths is unreliable. The products' complex is the lowest oxidised form that was found, which may lie further steps beyond the last saddle. In our own tests, three new searches in place of the one, with an earlier and less thorough way of following them up, moved 102 barriers by 4 kJ/mol (6%) on average, 13 of them by over 10, and by at most 26. Converging and vibrating the structures again in a triple-zeta basis on every atom moved 21 smaller cases' barriers by 1.2 kJ/mol (1.4%) on average, and by at most 4. The forces leave out the grid's response. Adding it, on a finer grid, moved 34 structures' free energies by 0.3 kJ/mol on average (0.4% of a typical barrier), and by at most 3.", "separate_reactants": {"about": "The zero of every level is the cluster alone at 1 mol/L, and the etchant together with its waters at 1 mol/L, each in the continuum.", "cluster": {"centre": "Si3", "centre's_charge": 0.69, "centre's_neighbours": [{"atoms": "Si3–Si5", "group": "SiH₃, which leaves", "length_ang": 2.353, "bond_order": 0.96, "charge": 0.36}, {"atoms": "Si3–O2", "group": "O(Si)", "length_ang": 1.66, "bond_order": 0.72, "charge": -1.01, "hydrogen_bonds_accepted": 0, "angle_from_the_leaving_atom": 110}, {"atoms": "Si3–Si4", "group": "SiH₃", "length_ang": 2.354, "bond_order": 0.96, "charge": 0.35, "angle_from_the_leaving_atom": 111}, {"atoms": "Si3–H9", "group": "H", "length_ang": 1.487, "bond_order": 0.92, "charge": -0.14, "angle_from_the_leaving_atom": 110}], "highest_filled_eV": -9.36, "lowest_empty_eV": 0.817}, "etchant_with_its_waters": {"molecules": "H₂O₂ + 3 H₂O", "highest_filled_eV": -10.452}}, "mechanism": "oxidation in several steps", "lowest_path_found": [{"point": "the reactants' complex", "molecules": "Si₄H₁₀O + H₂O₂ + 3 H₂O", "free_energy_at_25_C_kJ_per_mol": {"ωB97M-V": 29.0, "PBE0-D3(BJ)": 27.3, "r²SCAN-D4": 27.8, "LC-ωPBE-D3(BJ)": 29.6, "ωB97M-V in C-PCM": 33.3}, "energy_without_thermal_terms_by_ωB97M-V_kJ_per_mol": -26.5, "centre": "Si3", "centre's_charge": 0.65, "centre's_neighbours": [{"atoms": "Si3–Si5", "group": "SiH₃, which leaves", "length_ang": 2.35, "bond_order": 0.98, "charge": 0.39}, {"atoms": "Si3–O2", "group": "O(Si)", "length_ang": 1.679, "bond_order": 0.7, "charge": -0.99, "hydrogen_bonds_accepted": 1, "angle_from_the_leaving_atom": 109}, {"atoms": "Si3–Si4", "group": "SiH₃", "length_ang": 2.352, "bond_order": 0.97, "charge": 0.37, "angle_from_the_leaving_atom": 112}, {"atoms": "Si3–H14", "group": "H", "length_ang": 1.491, "bond_order": 0.92, "charge": -0.14, "angle_from_the_leaving_atom": 109}], "imaginary_modes_counted_as_real_per_cm": ["13i"]}, {"point": "saddle 1", "what": "Between the two ends of its descents, Si3–O6 forms, H23 moves from O10 to O8 and H27 moves from O6 to O10.", "unstable_mode_per_cm": "486i", "that_mode_mostly_changes": ["O10–H23", "O8–H23"], "free_energy_at_25_C_kJ_per_mol": {"ωB97M-V": 72.9, "PBE0-D3(BJ)": 69.6, "r²SCAN-D4": 56.9, "LC-ωPBE-D3(BJ)": 75.2, "ωB97M-V in C-PCM": 81.8}, "energy_without_thermal_terms_by_ωB97M-V_kJ_per_mol": 21.0, "note": "By ωB97M-V, with the thermal terms, it lies under a neighbouring minimum, and so is no barrier from that side.", "centre": "Si3", "centre's_charge": 0.71, "centre's_neighbours": [{"atoms": "Si3–Si5", "group": "SiH₃, which leaves", "length_ang": 2.36, "bond_order": 0.93, "charge": 0.33}, {"atoms": "Si3–O2", "group": "O(Si)", "length_ang": 1.783, "bond_order": 0.51, "charge": -1.05, "hydrogen_bonds_accepted": 0, "angle_from_the_leaving_atom": 90}, {"atoms": "Si3–Si4", "group": "SiH₃", "length_ang": 2.349, "bond_order": 0.95, "charge": 0.34, "angle_from_the_leaving_atom": 120}, {"atoms": "Si3–O6", "group": "O(O)", "length_ang": 1.96, "bond_order": 0.38, "charge": -0.49, "hydrogen_bonds_accepted": 2, "angle_from_the_leaving_atom": 86}, {"atoms": "Si3–H14", "group": "H", "length_ang": 1.498, "bond_order": 0.88, "charge": -0.18, "angle_from_the_leaving_atom": 122}], "other_changing_bonds": [{"atoms": "O6–H27", "length_ang": 1.568, "bond_order": 0.17}, {"atoms": "O8–H23", "length_ang": 1.173, "bond_order": 0.46}, {"atoms": "O10–H23", "length_ang": 1.249, "bond_order": 0.38}, {"atoms": "O10–H27", "length_ang": 1.021, "bond_order": 0.67}], "other_imaginary_modes_counted_as_real_per_cm": ["16i"]}, {"point": "intermediate 1", "what": "an adduct", "molecules": "Si₄H₁₁O₃⁻ + H₃O⁺ + 2 H₂O", "free_energy_at_25_C_kJ_per_mol": {"ωB97M-V": 75.1, "PBE0-D3(BJ)": 72.9, "r²SCAN-D4": 60.5, "LC-ωPBE-D3(BJ)": 78.5, "ωB97M-V in C-PCM": 85.1}, "energy_without_thermal_terms_by_ωB97M-V_kJ_per_mol": 19.0, "centre": "Si3", "centre's_charge": 0.71, "centre's_neighbours": [{"atoms": "Si3–Si5", "group": "SiH₃, which leaves", "length_ang": 2.36, "bond_order": 0.92, "charge": 0.33}, {"atoms": "Si3–O2", "group": "O(Si)", "length_ang": 1.788, "bond_order": 0.5, "charge": -1.05, "hydrogen_bonds_accepted": 0, "angle_from_the_leaving_atom": 90}, {"atoms": "Si3–Si4", "group": "SiH₃", "length_ang": 2.349, "bond_order": 0.95, "charge": 0.34, "angle_from_the_leaving_atom": 120}, {"atoms": "Si3–O6", "group": "O(O)", "length_ang": 1.946, "bond_order": 0.39, "charge": -0.5, "hydrogen_bonds_accepted": 2, "angle_from_the_leaving_atom": 86}, {"atoms": "Si3–H14", "group": "H", "length_ang": 1.498, "bond_order": 0.88, "charge": -0.18, "angle_from_the_leaving_atom": 122}], "imaginary_modes_counted_as_real_per_cm": ["13i"]}, {"point": "saddle 2", "what": "Between the two ends of its descents, Si5–O6 forms, Si3–Si5 breaks, O6–O7 breaks, H27 moves from O8 to O10 and H28 moves from O10 to O7.", "unstable_mode_per_cm": "474i", "that_mode_mostly_changes": ["O8–H27", "O10–H27"], "free_energy_at_25_C_kJ_per_mol": {"ωB97M-V": 93.6, "PBE0-D3(BJ)": 81.2, "r²SCAN-D4": 60.0, "LC-ωPBE-D3(BJ)": 103.3, "ωB97M-V in C-PCM": 100.9}, "energy_without_thermal_terms_by_ωB97M-V_kJ_per_mol": 38.1, "centre": "Si3", "centre's_charge": 0.85, "centre's_neighbours": [{"atoms": "Si3–Si5", "group": "SiH₃, which leaves", "length_ang": 2.451, "bond_order": 0.77, "charge": 0.24}, {"atoms": "Si3–O2", "group": "O(Si)", "length_ang": 1.779, "bond_order": 0.48, "charge": -1.02, "hydrogen_bonds_accepted": 1, "angle_from_the_leaving_atom": 167}, {"atoms": "Si3–Si4", "group": "SiH₃", "length_ang": 2.356, "bond_order": 0.92, "charge": 0.3, "angle_from_the_leaving_atom": 95}, {"atoms": "Si3–O6", "group": "O(O)", "length_ang": 1.762, "bond_order": 0.59, "charge": -0.54, "hydrogen_bonds_accepted": 1, "angle_from_the_leaving_atom": 80}, {"atoms": "Si3–H14", "group": "H", "length_ang": 1.508, "bond_order": 0.83, "charge": -0.21, "angle_from_the_leaving_atom": 90}], "other_changing_bonds": [{"atoms": "Si5–O6", "length_ang": 2.75, "bond_order": 0.07}, {"atoms": "O6–O7", "length_ang": 1.514, "bond_order": 0.92}, {"atoms": "O7–H28", "length_ang": 1.594, "bond_order": 0.15}, {"atoms": "O8–H27", "length_ang": 1.22, "bond_order": 0.41}, {"atoms": "O10–H27", "length_ang": 1.197, "bond_order": 0.43}]}, {"point": "the products' complex", "molecules": "Si₄H₁₀O₂ + 4 H₂O", "free_energy_at_25_C_kJ_per_mol": {"ωB97M-V": -497.6, "PBE0-D3(BJ)": -473.0, "r²SCAN-D4": -486.9, "LC-ωPBE-D3(BJ)": -486.1, "ωB97M-V in C-PCM": -497.7}, "energy_without_thermal_terms_by_ωB97M-V_kJ_per_mol": -559.5, "centre": "Si3", "centre's_charge": 1.2, "centre's_neighbours": [{"atoms": "Si3–Si5", "group": "SiH₃(O), which leaves", "length_ang": 3.119, "bond_order": 0, "charge": 1.01}, {"atoms": "Si3–O2", "group": "O(Si)", "length_ang": 1.653, "bond_order": 0.72, "charge": -1.0, "hydrogen_bonds_accepted": 1}, {"atoms": "Si3–Si4", "group": "SiH₃", "length_ang": 2.351, "bond_order": 0.93, "charge": 0.33}, {"atoms": "Si3–O7", "group": "O(Si)", "length_ang": 1.651, "bond_order": 0.72, "charge": -1.0, "hydrogen_bonds_accepted": 1}, {"atoms": "Si3–H14", "group": "H", "length_ang": 1.476, "bond_order": 0.89, "charge": -0.16}]}], "barrier": {"at_25_C_kJ_per_mol": {"ωB97M-V": 93.6, "PBE0-D3(BJ)": 81.2, "r²SCAN-D4": 60.5, "LC-ωPBE-D3(BJ)": 103.3, "ωB97M-V in C-PCM": 100.9}, "range_over_the_methods_kJ_per_mol": 42.8, "that_range_as_percent_of_ωB97M-V's_barrier": 46, "by_ωB97M-V_it_runs": "from the separate reactants to saddle 2", "its_parts_by_ωB97M-V_kJ_per_mol": {"energy_in_a_vacuum": 26.5, "the_continuum": 11.6, "zero_point_energy": -3.5, "thermal_enthalpy": -4.7, "minus_T_times_entropy": 63.7}, "the_same_rise_by_the_structures'_B3LYP-D4_kJ_per_mol": 97.4}, "rates": [{"celsius": 25, "barrier_by_ωB97M-V_kJ_per_mol": 93.6, "log10_of_the_rate_per_second_with_1_mol_per_L_of_etchant": {"ωB97M-V": -3.6, "PBE0-D3(BJ)": -1.4, "r²SCAN-D4": 2.2, "LC-ωPBE-D3(BJ)": -5.3, "ωB97M-V in C-PCM": -4.9}, "log10_of_the_dilute_rate_constant_from_the_separate_reactants_by_ωB97M-V_L_per_mol_s": -3.6}, {"celsius": 80, "barrier_by_ωB97M-V_kJ_per_mol": 105.6, "log10_of_the_rate_per_second_with_1_mol_per_L_of_etchant": {"ωB97M-V": -2.7, "PBE0-D3(BJ)": -0.9, "r²SCAN-D4": 2.2, "LC-ωPBE-D3(BJ)": -4.2, "ωB97M-V in C-PCM": -3.8}}], "net_reaction": {"about": "That bond's reaction with the neutral reagent, between separate molecules in the continuum with no explicit water, each at 1 mol/L but for water, which is pure. The path's own products may differ from these, as by taking up water. Against eight measured equilibria, ωB97M-V's net reactions are 28 kJ/mol (109%) too favourable for the four in which HF replaces a borate's OH, and 6 (47%) off on average for the rest.", "smiles": "OO + [SiH3]O[SiH]([SiH3])[SiH3] >> O + [SiH3]O[SiH]([SiH3])O[SiH3]", "free_energy_at_25_C_kJ_per_mol": {"ωB97M-V": -528.1, "PBE0-D3(BJ)": -501.1, "r²SCAN-D4": -515.2, "LC-ωPBE-D3(BJ)": -516.8, "CCSD(T)": -537.2, "ωB97M-V in C-PCM": -530.3}, "energy_without_thermal_terms_by_ωB97M-V_kJ_per_mol": -543.8}, "starts_in_the_search": 8226, "series": ["SiH–SiH₃, with SiH₃ or OSiH₃ on the centre, in which what changes is the number of OSiH₃ groups on the centre", "SiH(OSiH₃)(SiH₃)–SiH₃ with each etchant"], "structures_ang": {"the separate cluster": ["Si -1.988 0.115 1.607", "O -0.361 0.259 1.408", "Si 0.910 0.146 0.347", "Si 0.977 -1.999 -0.621", "Si 0.717 1.803 -1.314", "H -2.421 -1.257 1.243", "H -2.692 1.095 0.742", "H -2.300 0.384 3.029", "H 2.152 0.371 1.133", "H 2.162 -2.101 -1.514", "H 1.068 -3.056 0.421", "H -0.248 -2.240 -1.430", "H 0.690 3.165 -0.717", "H -0.537 1.604 -2.089", "H 1.871 1.711 -2.247"], "the reactants' complex": ["Si 2.790 -0.580 0.970", "O 1.129 -0.602 1.083", "Si -0.050 -1.797 1.092", "Si -0.679 -2.301 -1.117", "Si -1.862 -1.069 2.399", "O 1.772 1.324 -1.817", "O 1.721 2.653 -1.256", "O -0.628 1.323 -3.034", "O -2.087 1.770 -0.765", "O 0.130 1.980 0.858", "H 3.219 -1.212 -0.299", "H 3.218 0.832 1.032", "H 3.355 -1.340 2.112", "H 0.548 -3.013 1.713", "H -1.463 -3.565 -1.123", "H 0.525 -2.476 -1.973", "H -1.518 -1.218 -1.688", "H -2.596 0.026 1.715", "H -1.396 -0.584 3.725", "H -2.789 -2.215 2.597", "H 0.912 1.275 -2.322", "H 1.189 2.512 -0.430", "H -1.223 1.436 -2.249", "H -0.859 0.455 -3.400", "H -1.355 1.844 -0.108", "H -2.610 1.010 -0.468", "H 0.134 2.455 1.703", "H 0.472 1.080 1.051"], "saddle 1": ["Si -1.613 -3.523 1.807", "O -0.683 -2.735 0.728", "Si -0.065 -1.067 0.609", "Si 2.137 -1.816 0.280", "Si -1.457 -0.668 -1.254", "O 0.492 0.804 0.423", "O 1.415 1.191 1.476", "O -0.012 3.654 -1.842", "O 1.644 1.680 -1.859", "O -1.049 2.863 0.193", "H -2.933 -2.856 1.991", "H -0.965 -3.600 3.147", "H -1.855 -4.909 1.328", "H -0.476 -0.681 1.996", "H 2.155 -2.859 -0.788", "H 3.124 -0.776 -0.122", "H 2.673 -2.480 1.505", "H -1.154 -1.678 -2.309", "H -1.375 0.670 -1.901", "H -2.883 -0.877 -0.867", "H 0.695 2.922 -1.962", "H 0.864 1.124 2.279", "H -0.563 3.333 -0.858", "H -0.629 3.582 -2.591", "H 2.570 1.918 -1.698", "H 1.313 1.291 -1.004", "H -0.488 2.026 0.357", "H -0.879 3.467 0.934"], "intermediate 1": ["Si -0.656 -4.112 0.907", "O -1.061 -2.535 0.948", "Si -0.134 -1.039 0.631", "Si -0.702 -0.152 2.731", "Si -1.498 -0.589 -1.242", "O 0.845 0.567 0.134", "O 2.000 0.777 0.992", "O 0.536 3.350 -2.252", "O 1.748 1.168 -2.290", "O -0.355 2.940 0.044", "H -1.867 -4.937 1.161", "H 0.363 -4.452 1.939", "H -0.093 -4.504 -0.416", "H 1.181 -1.745 0.500", "H -0.094 -0.947 3.839", "H -0.326 1.272 2.957", "H -2.179 -0.241 2.931", "H -1.365 -1.695 -2.234", "H -1.259 0.683 -1.977", "H -2.926 -0.578 -0.812", "H 2.712 1.268 -2.247", "H 2.567 0.014 0.773", "H 0.113 3.270 -1.282", "H 1.085 2.448 -2.361", "H -0.191 3.341 -2.900", "H 1.461 0.853 -1.381", "H 0.077 2.047 0.187", "H 0.016 3.529 0.720"], "saddle 2": ["Si -3.600 -0.031 1.472", "O -2.030 0.002 0.997", "Si -1.258 0.613 -0.485", "Si -1.404 -1.409 -1.685", "Si 0.113 1.757 -2.163", "O 0.218 0.878 0.440", "O 0.307 0.298 1.836", "O 3.676 -0.994 0.383", "O 2.886 1.467 0.125", "O 1.632 -1.885 1.311", "H -4.464 -0.642 0.428", "H -4.109 1.338 1.751", "H -3.695 -0.840 2.712", "H -2.389 1.570 -0.763", "H -1.252 -1.234 -3.158", "H -0.280 -2.293 -1.245", "H -2.659 -2.184 -1.460", "H 0.580 3.141 -1.832", "H 1.330 1.045 -2.666", "H -0.765 1.924 -3.368", "H 4.402 -1.074 1.024", "H -0.655 0.068 1.954", "H 3.468 -0.003 0.291", "H 1.143 -2.358 0.615", "H 1.914 1.337 0.236", "H 3.151 2.058 0.847", "H 2.661 -1.481 0.853", "H 1.079 -1.067 1.549"], "the products' complex": ["Si -0.094 -3.114 0.088", "O 0.151 -1.527 0.511", "Si -0.598 -0.225 1.201", "Si -2.387 -0.923 2.558", "Si -2.201 0.746 -1.293", "O 3.012 1.820 0.772", "O -1.155 0.759 -0.002", "O 1.308 1.120 -2.628", "O 2.582 -0.446 -0.734", "O 0.826 2.886 -0.553", "H 1.152 -3.858 0.375", "H -1.219 -3.656 0.887", "H -0.414 -3.185 -1.355", "H 0.439 0.545 1.916", "H -1.912 -1.877 3.593", "H -2.984 0.263 3.226", "H -3.428 -1.584 1.728", "H -2.050 2.038 -1.993", "H -1.863 -0.380 -2.194", "H -3.587 0.587 -0.794", "H 2.806 1.627 1.700", "H 2.916 0.952 0.304", "H 1.874 1.499 -3.316", "H 1.147 1.855 -1.987", "H 1.839 -0.901 -0.296", "H 2.159 0.040 -1.483", "H 1.596 2.592 -0.009", "H 0.083 2.350 -0.223"]}, "run_times": ["search by a learned potential (OrbMol-v2) plus a model of solvation (28 atoms): 610 s on 32 vCPUs (AMD EPYC).", "convergence of saddles, with the descents to their ends, by B3LYP-D4 in C-PCM water, in PySCF, 3 runs (28 atoms): 706 to 1,259 s each on 8 vCPUs (AMD EPYC).", "relaxation of the lowest candidates by B3LYP-D4 in C-PCM water, in PySCF, 3 runs (28 atoms): 432 to 488 s each on 8 vCPUs (AMD EPYC, Intel Xeon).", "vibrations by B3LYP-D4 in C-PCM water, in PySCF, 6 runs (28 atoms): 437 to 711 s each on 32 vCPUs (AMD EPYC, Intel Xeon).", "def2-TZVPD single points in PySCF, in four functionals in SMD water, and in ωB97M-V also in C-PCM and a vacuum, 12 runs (3 to 28 atoms): 18 to 1,325 s each on 4 vCPUs (AMD EPYC, Intel Xeon).", "search by a learned potential (OrbMol-v2) plus a model of solvation, 3 runs (13 to 16 atoms): 121 to 149 s each on 16 vCPUs (AMD EPYC).", "relaxation of the lowest candidates by B3LYP-D4 in C-PCM water, in PySCF, 5 runs (3 to 16 atoms): 17 to 212 s each on 4 vCPUs (AMD EPYC).", "vibrations by B3LYP-D4 in C-PCM water, in PySCF, 2 runs (15 to 16 atoms): 169 to 179 s each on 16 vCPUs (AMD EPYC, Intel Xeon).", "vibrations by B3LYP-D4 in C-PCM water, in PySCF, 3 runs (3 to 13 atoms): 7 to 184 s each on 4 vCPUs (AMD EPYC, Intel Xeon).", "search by a learned potential (OrbMol-v2) plus a model of solvation, 2 runs (3 to 4 atoms): 10 to 60 s each on 4 vCPUs (AMD EPYC)."]}